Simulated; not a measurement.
{"formula": "Cd2SeS", "space_group": "P-4m2", "property": "point defect", "of": {"defect": "Se on Cd's site"}, "method": {"name": "r²SCAN+rVV10 supercell at one k-point, searched from several starting structures in PBEsol, corrected for its size, and set against HSE06's band edges", "program": "VASP 6.6.1, with our DFT code for the band edges and the permittivity, and pydefect 0.10.1 for the correction"}, "notes": ["Charges from +4 to 0 were calculated, in a supercell of 48 atoms whose images lie 11.2 Å apart. There, at one mean-value k-point, away from Γ, VASP relaxed 19 defect structures with PBEsol, and then, with r²SCAN+rVV10, the best at each charge that the defect held. A relaxation stops, often at its first step in the second functional, once it is predicted to gain under 4 meV more in the first or 8 meV in the second, and that gain is counted. One that runs out of steps may have up to 50 meV left. The size correction (after Kumagai and Oba) uses a static permittivity of 9.4.", "The remaining notes are on the crystal's structure and ground state.", "The gap in r²SCAN+rVV10 is typically 20 to 30% too narrow, by our tests."], "caution": "Some of these results are doubtful; see the notes after them.", "structure": {"cell": {"a": 4.226, "c": 5.973}, "sites": [["Cd", "2g", 0, 0.5, 0.2621], ["Se", "1a", 0, 0, 0], ["S", "1c", 0.5, 0.5, 0.5]], "relaxed_in": "r²SCAN+rVV10", "starting_structure": "a calculated one from the Open Quantum Materials Database"}, "values": {"host_band_gap_eV": 1.76, "stable_charges": [2, 1, 0], "further_charges_may_be_stable": true, "transition_levels": [{"charges": "+2/+1", "above_valence_band_eV": 0.17, "below_conduction_band_eV": 1.59}, {"charges": "+1/0", "above_valence_band_eV": 0.51, "below_conduction_band_eV": 1.25}], "formation_energy_with_fermi_level_at_valence_band_top_eV": {"+2": 0.92, "+1": 1.09, "0": 1.6}, "formation_energy_with_fermi_level_in_mid_gap_eV": 1.6, "growth_for_these_energies": {"favours_the_defect": "most", "chemical_potentials_from_elements_at_0_K_eV": {"Se": 0.0, "Cd": -1.45}, "in_equilibrium_with": ["the phases into which the crystal would decompose, in its place", "elemental Se", "solid CdSe from the Materials Project"]}, "opposite_growth": {"chemical_potentials_from_elements_at_0_K_eV": {"Se": -1.45, "Cd": 0.0}, "in_equilibrium_with": ["the phases into which the crystal would decompose, in its place", "elemental Cd", "solid CdSe from the Materials Project"], "adds_to_formation_energy_eV": 2.91}, "unpaired_electrons": {"+2": 0, "+1": 1, "0": 0}, "capture_of_a_carrier": {"charge_before": 1, "captures": "electron", "zero_phonon_line_eV": 1.25, "relaxation_energy_eV": 0.57, "mean_phonon_energy_meV": 20, "huang_rhys_factor": 28.2, "classical_barrier_to_nonradiative_capture_eV": 0.2, "emission_peak_if_radiative_eV": 0.68, "emission_width_at_300_K_eV": 0.41}}, "ground_state": {"method": "r²SCAN+rVV10", "program": "our DFT code", "energy_above_hull_meV_per_atom": 7, "magnetic_order": "none"}, "notes_on_the_results": {"notes": ["Aligned by the mean electrostatic potential, HSE06's valence-band top lies 0.31 eV below r²SCAN+rVV10's, and its conduction-band bottom 0.25 eV above r²SCAN+rVV10's, whose gap is 1.20 eV with the supercell's settings. Unless it is said below, a deep level stays put while those edges move, so its depth changes by that edge's shift.", "At a charge of +2, it has 2 S at 2.50 Å and 2 Se at 2.53 Å, where Cd had 2 S at 2.55 Å and 2 Se at 2.63 Å. At a charge of +1, with one unpaired electron and 70% of the atoms' spin on one Se and one S, it has 1 S at 2.42 Å and 2 Se at 2.56 Å, where Cd had 2 S at 2.55 Å and 2 Se at 2.63 Å (of which 1 S is now 3.08 Å away), and lies 0.5 Å off the site. At a charge of 0, it has 1 S at 2.48 Å and 2 Se at 2.56 Å, where Cd had 2 S at 2.55 Å and 2 Se at 2.63 Å (of which 1 S is now 3.49 Å away), and lies 1.0 Å off the site.", "These energies put the crystal 7 meV per atom above its competing phases of other formulas, which is within the functional's error, so it is taken as level with them, which narrows the chemical potentials' range or fixes them.", "At a charge of +1 the defect can capture an electron from the conduction-band bottom, which frees 1.25 eV. The atoms then move, by 5.0 amu^½ Å in mass-weighted distance, and give 0.57 eV to phonons, so the emission peaks at 0.68 eV. Of that relaxation, 0.11 eV is the correction for the cell's size, mostly for the ions' polarisation beyond it. The motion and its forces are only those within the cell. By the forces that set off that motion, the phonons' mean energy is 20 meV, and so the Huang–Rhys factor is 28. That makes the band 0.25 eV wide at half its height in the cold, and 0.41 eV at 300 K. The two states' parabolas cross 0.20 eV up, which is the classical barrier to capture without light. Any error in HSE06's gap passes into these energies. Stiff modes rule the phonons' mean energy, so the Huang–Rhys factor is a lower bound. In our tests in GaN, this method's emission peaks were 0.15 to 0.9 eV too low.", "No run was made at a negative charge, since the search stops where PBEsol shows no level of the defect's own for more electrons, so such a state isn't ruled out. That near the valence-band top, and at so high a charge, (+2/+1) may not lie in the gap at all, given the error of the correction for the cell's size.", "The level (+2/+1) lies inside r²SCAN's own valence band, and would leave the gap if it moved with that edge to HSE06's. Only the nearest neighbours are listed, so longer bonds may be left out."], "on_the_method": {"known_error": "This sort of defect wasn't checked systematically, but donors' levels deeper than 0.1 eV were 0.4 eV from measured ones on average, and anion vacancies' 0.6 eV; formation energies were 0.5 eV off for Schottky and Frenkel pairs, nearly all in halides, and a like calculation of neutral oxygen vacancies was 0.8 eV off."}}, "run_times": {"this_property": ["Our DFT code, r²SCAN single point, 2 runs (4 atoms): 4 s (96 k-points) and 8 s (392 k-points) on 4 vCPUs (AMD EPYC).", "Our DFT code, r²SCAN single point with band energies, 2 runs (4 atoms, 96 k-points): 6 s (bands at 3 k-points) and 7 s (bands at 78 k-points) on 4 vCPUs (AMD EPYC).", "Our DFT code, HSE06 single point with band energies (4 atoms, 245 k-points, bands at 1 k-point): 75 s on 16 vCPUs (Intel Xeon).", "Our DFT code, r²SCAN single point with band energies (4 atoms, 245 k-points, bands at 4 k-points): 10 s on 4 vCPUs (Intel Xeon).", "Our DFT code, r²SCAN DFPT Γ-point phonons, permittivity and Born charges with their ground state (4 atoms, 216 k-points, 1,000-point k-mesh for the density and further k-points of its own for the field's response): 3.3 min on 4 vCPUs (Intel Xeon).", "pydefect, finite-size charge corrections, 17 runs: 2 to 3 s each on 4 vCPUs, summing to 35 s.", "Its runs, timed or not, include those on the perfect crystal, and any on an element, but not those behind its hull of competing phases."]}}